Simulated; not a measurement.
{"formula": "Sr2GeSe4", "space_group": "Ama2", "property": "spontaneous polarisation and its reversal", "method": {"name": "r²SCAN+rVV10, with a search for a non-polar structure from which the Berry phase could be followed, at 0 K", "program": "The DFT code, with our own scripts for that search", "known_error": "The error of these figures isn't known, since our tests against measurement counted no such run."}, "notes": ["Of six far references that were found, DFT was given only the two that a learned potential, PET-OMat, chose after relaxing each itself. No value here is the potential's.", "References were sought only in the crystal's primitive cell. An antipolar order that needs a larger cell wasn't tried, and could lie far lower, even below the crystal.", "The search can miss a real ferroelectric, as in our tests it did NaNO₂, which reverses by turning its groups.", "The remaining notes are on the crystal's structure and ground state.", "The gap in r²SCAN+rVV10 is typically 20 to 30% too narrow, by our tests."], "caution": "Some of these results are doubtful; see the notes after them.", "structure": {"cell": {"a": 10.277, "b": 10.537, "c": 7.426}, "sites": [["Sr", "4a", 0, 0, 0], ["Sr", "4b", 0.25, 0.1921, 0.4456], ["Ge", "4b", 0.25, 0.2749, 0.9635], ["Se", "4b", 0.25, 0.0763, 0.8119], ["Se", "4b", 0.25, 0.4312, 0.7342], ["Se", "8c", 0.0605, 0.2828, 0.1435]], "relaxed_in": "r²SCAN+rVV10", "starting_structure": "a measured one from the Crystallography Open Database"}, "values": {"spontaneous_polarisation_μC_per_cm2": null, "switching_barrier_upper_bound_meV_per_atom": null, "polar_well_depth_upper_bound_meV_per_atom": null, "ideal_switching_field_upper_bound_MV_per_cm": null}, "ground_state": {"method": "r²SCAN+rVV10", "program": "dft", "energy_above_hull_meV_per_atom": 0, "magnetic_order": "none"}, "notes_on_the_results": {"notes": ["This run failed a check, so its figures are only in these notes, as calculated, and aren't given as values. The non-polar structure that was found is so distant that, without a firm path to it, it says little of the polar well.", "No polarisation or barrier is given. The reference is a non-polar structure halfway to the reversed crystal, but it has no gap, or one under 0.15 eV, in r²SCAN+rVV10 (whose gaps are usually too narrow). Each atom is taken straight to a nearby place of its kind in the reversed copy, so routes on which a group turns far, and most on which layers slide, aren't tried.", "Relaxed with its symmetry held, the reference has space group Cmcm, and came out 300 meV per atom above the crystal.", "With its own axes and origin, it has a = 6.129 Å, b = 11.441 Å and c = 11.054 Å, with Sr at 4a (0, 0, 0), Sr at 4c (0, 0.2806, 0.25), Ge at 4c (0, 0.6794, 0.25), Se at 8d (0.25, 0.25, 0) and Se at 8g (0.2424, 0.0157, 0.25).", "Another reference, in space group Cccm, lies 442 meV per atom above the crystal. It gives no polarisation, since it has no gap, or one under 0.15 eV, in r²SCAN+rVV10 (whose gaps are usually too narrow).", "The search found only far references, which take a large shear, or a shift of over 1.2 Å for some atom or 0.56 Å as a root mean square. A real crystal may well not switch by so long a route."]}, "run_times": {"this_property": ["The learned potential PET-OMat, screening of polarisation-switching paths (14 atoms, 6 paths): 34 s on 4 vCPUs (AMD EPYC).", "r²SCAN+rVV10 relaxation, 5 runs (14 atoms): from 15 s (32 k-points, 10 steps) to 29 s (256 k-points, 6 steps) on 16 vCPUs (AMD EPYC), summing to 1.8 min.", "r²SCAN+rVV10 single point, 2 runs (14 atoms): 15 s (240 k-points) and 17 s (256 k-points) on 16 vCPUs (AMD EPYC).", "Together these used 39 vCPU-minutes."]}}